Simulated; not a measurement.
{"formula": "Y2Au2Sn3", "space_group": "Cmcm", "property": "relaxed structure and formation energy", "method": {"name": "r²SCAN", "program": "dft", "known_error": "On alloys and other crystals with few anions or none in our tests, it missed measured formation enthalpies by 0.05 eV per atom and volumes by 1.5% on average. Its competing phases and elements may have used any of our builds. Put on one zero, their energies agreed within 0.13 meV per atom in nine of ten, but about one magnetic run in fifty ended in another state."}, "notes": ["The values with spin–orbit coupling rest on a further run, with no atom moved. All the others leave it out.", "The hull is built from a list of measured and predicted phases of these elements, in the same method. Most of those were relaxed by a learned potential and then loosely by DFT, which in a few left the potential's cell as it was.", "In our tests the cohesive energies of 22 transition metals missed by 0.4 eV per atom on average, and a compound carries its elements' errors in proportion.", "The states at the Fermi level are averaged over about 0.1 eV.", "A label such as Y1 counts that element's sites, in the structure's order.", "The formation energy is relative to hcp Y (ferromagnetic in r²SCAN, unlike the real metal; the moments lower that metal by about 40 meV per Y atom), fcc Au and grey Sn.", "Our list of phases has no other structure of this formula, so none was compared.", "r²SCAN puts grey tin, the reference for Sn, about 0.1 eV per atom too far below white tin, the metal (against the real difference in Mehl et al., arXiv:2010.07168). So a metal's formation energy can be about 0.1 eV too high for each Sn atom, as our fit to measured intermetallics also finds, with a wide scatter. That changes its energy above the hull only where elemental Sn is a competing phase."], "caution": "Some of these results are doubtful; see the notes after them.", "structure": {"cell": {"a": 4.677, "b": 21.062, "c": 6.739}, "sites": [["Y", "4c", 0, 0.0235, 0.25], ["Y", "4c", 0, 0.8415, 0.25], ["Au", "8f", 0, 0.2905, 0.4891], ["Sn", "4c", 0, 0.1791, 0.25], ["Sn", "8f", 0, 0.4251, 0.0278]], "relaxed_in": "r²SCAN", "before_relaxation": {"source": "a guess, made by putting other elements into a known structure and scaling its cell", "space_group": "Cmcm", "cell": {"a": 4.719, "b": 19.817, "c": 7.163}, "sites": [["Y", "4c", 0, 0.0442, 0.25], ["Y", "4c", 0, 0.8374, 0.25], ["Au", "8f", 0, 0.3036, 0.566], ["Sn", "4c", 0, 0.2191, 0.25], ["Sn", "8f", 0, 0.4296, 0.0509]]}}, "values": {"formation_energy_eV_per_atom": -0.643, "energy_above_hull_meV_per_atom": 183, "cohesive_energy_eV_per_atom": 4.2, "band_gap_eV": 0.0, "states_at_fermi_level_per_eV_per_atom": 0.3, "unenhanced_sommerfeld_coefficient_mJ_per_K2_per_mol_of_atoms": 0.71, "density_g_per_cm3": 9.28, "volume_Å3_per_atom": 23.71, "magnetic_order": "none", "formation_energy_with_spin_orbit_eV_per_atom": -0.648, "band_gap_with_spin_orbit_eV": 0.0, "states_at_fermi_level_with_spin_orbit_per_eV_per_atom": 0.3, "dimensions_of_bonding": 3, "is_polar": false, "nearest_neighbours_Å": {"Au–Sn": 2.84, "Y–Au": 3.04, "Y–Sn": 3.19}, "neighbours": {"Y1": "9 Sn (4 at 3.19, 1 at 3.28 and 4 at 3.47 Å) and 3 Y (2 at 3.51 and 1 at 3.83 Å)", "Y2": "6 Au (4 at 3.04 and 2 at 3.29 Å), 6 Sn (4 at 3.29 and 2 at 3.40 Å) and 1 Y at 3.83 Å", "Au": "4 Sn (1 at 2.84, 1 at 2.85 and 2 at 2.99 Å), 4 Au (2 at 2.90, 1 at 3.22 and 1 at 3.52 Å) and 3 Y (2 at 3.04 and 1 at 3.29 Å)", "Sn1": "6 Au (2 at 2.85 and 4 at 2.99 Å) and 3 Y (1 at 3.28 and 2 at 3.40 Å)", "Sn2": "1 Au at 2.84 Å, 2 Sn at 2.99 and 3.18 Å and 6 Y (2 at 3.19, 2 at 3.29 and 2 at 3.47 Å)"}, "lowest_mixture_of_other_formulas": [{"formula": "YAuSn", "space_group": "F-43m", "share_of_atoms": 0.857, "formation_energy_eV_per_atom": -0.963, "structure_is_by_analogy": true}, {"formula": "Sn", "share_of_atoms": 0.143}], "energy_above_that_mixture_meV_per_atom": 183}, "notes_on_the_results": {"notes": ["DFT reaches this structure both by itself and after a learned potential has taken the relaxation's first steps. No distortion of lower symmetry was looked for, except any that an order of spins or orbitals brings, so the crystal may be unstable against one.", "The crystal's relaxation moved far from the starting structure.", "The YAuSn in the mixture lies 51 meV per atom below a measured form, which is in space group P6_3mc (COD 1510305).", "No lower state came from starting with parallel or opposed spins."]}, "run_times": {"relaxation_and_ground_state": ["The learned potential PET-MAD, first guess at the structure, which DFT may not use (14 atoms): 12 s on 4 vCPUs (AMD EPYC).", "r²SCAN single point, 4 runs (14 atoms): from 19 s (36 k-points, spin-polarised) to 24 s (192 k-points, light settings) on 4 vCPUs (Intel Xeon), summing to 84 s.", "r²SCAN single point, 9 runs: from 8 s (14 atoms, 144 k-points, spin-polarised, light settings) to 2.1 min (28 atoms, 96 k-points, spin-polarised, light settings) on 16 vCPUs, summing to 5.0 min.", "r²SCAN relaxation, 3 runs (14 atoms): from 5 s (48 k-points, 2 steps) to 23 s (120 k-points, 8 steps) on 16 vCPUs (AMD EPYC), summing to 43 s.", "r²SCAN single point with band energies (14 atoms, 162 k-points, bands at 166 k-points): 13 s on 16 vCPUs (AMD EPYC).", "r²SCAN single point with density of states (14 atoms, 72 k-points, 576-point k-mesh for the density of states): 11 s on 16 vCPUs (AMD EPYC).", "r²SCAN+SOC single point with density of states (14 atoms, 72 k-points, 576-point k-mesh for the density of states): 41 s on 16 vCPUs (AMD EPYC).", "Together these used 1.9 vCPU-hours."]}}